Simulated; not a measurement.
{"film": "amorphous ZrSiO₄", "guest": "Ru", "charge": "+1", "method": "Plane-wave PAW DFT in our DFT code, at Γ, in fixed periodic cells with one added atom of the guest. Many starts were proposed by a learned potential, and r²SCAN found every structure here, with a cutoff of 330 eV, coarse grids and a held total spin. Energies are single points at those structures, with a free spin and the program's search for lower electronic states, in r²SCAN, r²SCAN+rVV10 and PBEsol at 570 eV, and in HSE06 and DD-PBE0 at 510 eV. (The cutoffs are smooth, and the program's warnings quote their upper ends, 10% higher.) Another method may prefer another site, spin or path than r²SCAN's. DD-PBE0 is PBE0 with 1/ε∞ of exact exchange, here 0.3. A full shell with a wide gap was tested for a magnetic state only in r²SCAN. There is no spin–orbit coupling, and no thermal or zero-point term. A cell's highest filled and lowest empty Kohn–Sham levels are given where they lie at the guest, shifted for its images, which can put them outside the gap.", "cells": "The film is modelled by 6 periodic cells, with no surface, which were chosen from 8 for a low energy, a wide gap and few dangling bonds. First the learned potential PET-MAD-S 1.6 quenched them from the melt at a median rate of about 70 K/ps, with springs to keep hot anions from pairing. r²SCAN, in an earlier build of our DFT code, then aged each by keeping whichever of over 100 local disturbances lowered it, and r²SCAN+rVV10 relaxed it to zero stress. This record uses 2 of them.", "check_against_measurements": "This film and charge haven't been checked. In the method's main check, which it missed, singly charged ions' barriers in SiO₂ and As₂Se₃ were about a quarter too low. Six looser comparisons were from 56% too low to 31% too high, and four disputed or doubtful measurements were missed by factors of 2 to 9.", "known_errors": "Cells' barriers scatter by a median 21% of their mean. A missed chain leaves a barrier too high, and a missed site too low. Searched twice as hard from another seed, 11 barriers under 2.8 eV moved by a mean of 7% (37% at worst). Higher ones are usually too high: 11 moved by a mean of 12% (39% at worst), mostly downwards. The RPA, at r²SCAN's structures, differed from 113 full shells' barriers by a mean of 4%, and VASP's r²SCAN from 14 barriers by 1%. In cells four times as large, 9 barriers at charge +1 moved by a mean of 1.4%, and 3 other saddles weren't found again. Real films have rarer and deeper traps, and other defects, than a few small cells do.", "film_alone": {"atoms_in_a_cell": {"O": 72, "Si": 18, "Zr": 18}, "density_g_per_cm3": 3.84, "r²SCAN_permittivity_at_Γ_as_a_median_of_three_cells": {"static": 10.43, "optical": 3.29}, "gap_at_Γ_eV": {"r²SCAN": 4.34, "r²SCAN+rVV10": 4.32, "PBEsol": 3.81, "HSE06": 5.51, "DD-PBE0": 6.78}}, "definitions": "A cell's barrier is the highest top on the lowest chain of hops found that takes the guest from its lowest site to a site at least 10 Å away, and counts from the lowest site. The search, in r²SCAN, pulled the guest from the low sites in many directions, ran elastic bands between some of them, converged the saddles that mattered, and relaxed to both sides of each. The other methods were run only at the first site and r²SCAN's one or two highest tops, so they can miss their own highest. It's that atom's own barrier, with no field and no other defect. The charge is the whole cell's, and the barrier has no correction for its images. The film's strain energy is that of its atoms as they stand, with the guest taken away, over the untouched film. Its lasting change compares the last site with the first, each emptied and relaxed. Two of the film's atoms count as bonded up to 0.33 Å over their covalent radii's sum, unless both are Si, Ge, B or P and they share two or more N, O or C neighbours. A bond is listed as broken or made only if their distance also changes by over 0.5 Å, and a metal's contacts with metals, Si or Ge aren't listed.", "this_charge's_mean_energy_over_the_stablest_at_mid-gap_eV": {"r²SCAN": 0.0, "HSE06": 0.27}, "mean_barrier_eV": {"r²SCAN": 1.66, "r²SCAN+rVV10": 1.67, "PBEsol": 1.96, "HSE06": 1.71, "DD-PBE0": 1.73}, "methods_spread_percent_of_r²SCAN's": 18, "methods_agree_on_the_cells'_order": true, "rates": {"about": "log₁₀ of the rate a second of such a move, from each method's mean barrier, with an assumed prefactor of 10¹³ a second, no field, and the film and the charge unchanged. An error of 0.2 eV is 1.5 powers of ten at 400 °C.", "100 °C": {"r²SCAN": -9.4, "r²SCAN+rVV10": -9.6, "PBEsol": -13.5, "HSE06": -10.1, "DD-PBE0": -10.4, "r²SCAN's_slowest_and_fastest_cells": [-11.3, -7.5]}, "400 °C": {"r²SCAN": 0.6, "r²SCAN+rVV10": 0.5, "PBEsol": -1.7, "HSE06": 0.2, "DD-PBE0": 0.0, "r²SCAN's_slowest_and_fastest_cells": [-0.5, 1.6]}}, "by_cell": {"cell 1": {"search": "4 paths that a learned potential proposed, 238 pulls and 13 bands met 113 sites and 25 converged saddles, in 9,270 force calls, of which the last 4,105 gained little or nothing.", "barrier_eV": {"r²SCAN": 1.8, "r²SCAN+rVV10": 1.79, "PBEsol": 2.47, "HSE06": 1.88, "DD-PBE0": 1.89}, "r²SCAN": {"lowest_site": {"film's_bonds_changed": {"broken": {"Zr–O": 3}, "made": {"Zr–O": 1}}, "neighbours_Å": "O 2.02, O 2.05, O 2.08, O 2.12, Zr 2.62, O 2.66", "guest's_Bader_charge_e": 0.73, "cell's_moment_μB": 1.0, "guest's_Hirshfeld_moment_μB": 0.87, "highest_filled_level": {"over_the_film's_valence_edge_eV": 1.85, "share_on_the_guest": 0.7}, "lowest_empty_level": {"over_the_film's_valence_edge_eV": 3.27, "share_on_the_guest": 0.7}, "film's_strain_energy_eV": 2.46, "atoms_within_3.6_Å_of_the_guest_xyz": "O 1.26 -1.33 -0.86; O 1.11 1.28 1.15; O -1.51 0.91 1.09; O -1.47 -0.75 -1.33; Zr 0.92 -2.25 0.98; O -1.32 1.96 -1.23; Zr -0.08 0.32 2.72; Si -2.40 1.61 -0.06; Zr -0.84 0.55 -2.95; O 0.93 1.83 -2.41; O 1.44 -1.22 2.65; O -1.53 -0.98 2.95; Si -2.64 -1.90 -1.22"}, "highest_top": {"distance_from_the_lowest_site_Å": 9.8, "film's_bonds_changed_since_then": {"broken": {"Zr–O": 4}, "made": {"Zr–O": 6}}, "neighbours_Å": "O 1.95, O 2.03, O 2.05, Zr 2.55, Zr 2.61, O 2.71, O 2.72", "guest's_Bader_charge_e": 0.78, "cell's_moment_μB": 1.0, "guest's_Hirshfeld_moment_μB": 0.94, "highest_filled_level": {"over_the_film's_valence_edge_eV": 1.67, "share_on_the_guest": 0.6}, "lowest_empty_level": {"over_the_film's_valence_edge_eV": 3.25, "share_on_the_guest": 0.53}, "film's_strain_energy_eV": 2.54, "atoms_within_3.6_Å_of_the_guest_xyz": "O 1.57 -0.81 0.84; O -1.58 0.36 -1.22; O -0.53 -1.98 -0.11; Zr -1.11 2.25 -0.48; Zr -2.51 -0.54 0.44; O -1.46 -0.44 2.25; O -0.33 2.30 1.40; O 2.25 1.67 0.63; Si 2.83 0.15 0.59; Zr 1.24 -2.93 0.67; O -2.75 1.61 1.04; O 3.48 -0.06 -0.85"}, "hops": [{"top_eV": 0.78, "neighbours_at_the_top_Å": "O 1.99, O 2.00, O 2.15, O 2.60", "next_site_eV": 0.57, "neighbours_there_Å": "O 2.08, O 2.10, O 2.11, O 2.26, Zr 2.59", "guest_moves_Å": 2.5, "film's_largest_move_Å": 1.1, "lesser_sites_passed": 3}, {"top_eV": 0.91, "neighbours_at_the_top_Å": "O 2.15, O 2.15, O 2.23, O 2.52", "next_site_eV": 0.66, "neighbours_there_Å": "O 2.03, O 2.16, O 2.32, O 2.39", "guest_moves_Å": 1.5, "film's_largest_move_Å": 0.8, "lesser_sites_passed": 2}, {"top_eV": 1.09, "top_is": "the highest point of a pull or a band, as no saddle converged", "neighbours_at_the_top_Å": "O 2.05, O 2.28, O 2.44, O 2.63", "next_site_eV": 0.89, "neighbours_there_Å": "O 2.08, O 2.20, O 2.32, O 2.36, O 2.55", "guest_moves_Å": 3.4, "film's_largest_move_Å": 0.7, "lesser_sites_passed": 2}, {"top_eV": 1.77, "neighbours_at_the_top_Å": "O 2.08, O 2.35, O 2.51, O 2.72", "next_site_eV": 0.81, "neighbours_there_Å": "O 2.07, O 2.11, O 2.22, O 2.34, O 2.54, Zr 2.59", "guest_moves_Å": 7.1, "film's_largest_move_Å": 0.6, "lesser_sites_passed": 5}, {"top_eV": 1.4, "neighbours_at_the_top_Å": "O 2.04, O 2.05, O 2.07, O 2.69, Zr 2.71", "next_site_eV": 0.97, "neighbours_there_Å": "O 2.07, O 2.08, O 2.10, O 2.38, O 2.40, Zr 2.55", "guest_moves_Å": 1.9, "film's_largest_move_Å": 0.8, "lesser_sites_passed": 2}, {"top_eV": 1.8, "neighbours_at_the_top_Å": "O 1.95, O 2.03, O 2.05, Zr 2.55, Zr 2.61, O 2.71, O 2.72", "next_site_eV": 1.42, "neighbours_there_Å": "O 1.99, O 2.02, O 2.06", "guest_moves_Å": 2.3, "film's_largest_move_Å": 1.0, "lesser_sites_passed": 1}], "film's_bonds_changed_at_the_end": {"broken": {"Zr–O": 4}, "made": {"Zr–O": 8}}, "lasting_change_in_the_film_eV": 0.15}}, "cell 2": {"search": "227 pulls and 17 bands met 93 sites and 13 converged saddles, in 6,178 force calls, of which the last 4,071 gained little or nothing.", "barrier_eV": {"r²SCAN": 1.52, "r²SCAN+rVV10": 1.54, "PBEsol": 1.44, "HSE06": 1.54, "DD-PBE0": 1.57}, "r²SCAN": {"lowest_site": {"film's_bonds_changed": "none", "neighbours_Å": "O 2.06, O 2.09, O 2.11, O 2.15, Zr 2.54", "guest's_Bader_charge_e": 0.78, "cell's_moment_μB": 1.0, "guest's_Hirshfeld_moment_μB": 0.91, "highest_filled_level": {"over_the_film's_valence_edge_eV": 1.29, "share_on_the_guest": 0.79}, "lowest_empty_level": {"over_the_film's_valence_edge_eV": 2.68, "share_on_the_guest": 0.75}, "film's_strain_energy_eV": 1.04, "atoms_within_3.6_Å_of_the_guest_xyz": "O -0.29 1.50 1.38; O -1.78 -1.00 0.47; O 0.15 -1.58 -1.39; O 1.61 1.31 -0.54; Zr 1.03 0.11 -2.31; Si -2.67 -0.85 -0.97; O -2.40 0.56 -1.72; Si -1.55 2.51 0.99; Si 2.54 1.67 0.78; O 2.31 0.71 2.03; Zr 0.41 0.60 3.13; Si -2.26 -1.08 2.10; O -1.37 -0.13 3.01; O -1.05 3.15 -0.43; O 2.95 -1.56 0.36; Zr 1.84 -2.76 -0.76; O -2.96 1.78 0.76; O 1.21 -1.19 3.17"}, "highest_top": {"distance_from_the_lowest_site_Å": 4.5, "film's_bonds_changed_since_then": {"broken": {"Zr–O": 2}, "made": {"Zr–O": 1}}, "neighbours_Å": "O 1.98, O 2.21, O 2.24, Zr 2.61, O 2.62, O 2.64, O 2.72", "guest's_Bader_charge_e": 0.76, "cell's_moment_μB": 1.0, "guest's_Hirshfeld_moment_μB": 0.87, "highest_filled_level": {"over_the_film's_valence_edge_eV": 1.23, "share_on_the_guest": 0.76}, "lowest_empty_level": {"over_the_film's_valence_edge_eV": 2.77, "share_on_the_guest": 0.65}, "film's_strain_energy_eV": 1.47, "atoms_within_3.6_Å_of_the_guest_xyz": "O -1.88 -0.63 -0.08; O 1.97 0.54 -0.85; O -1.21 1.86 -0.27; Zr 0.21 1.58 -2.06; O 0.73 -1.91 1.64; O 1.46 0.53 2.14; O 0.41 -2.56 -0.81; Zr -1.30 -2.32 0.78; O -1.36 0.79 -2.73; Si 1.07 -0.86 2.85; Zr 2.65 1.58 0.91; Zr -2.89 0.54 -1.49; O 1.22 3.02 0.61; Si -1.61 3.07 0.80"}, "hops": [{"top_eV": 0.97, "neighbours_at_the_top_Å": "O 2.01, O 2.10, O 2.20, O 2.45, Zr 2.60", "next_site_eV": 0.58, "neighbours_there_Å": "O 2.05, O 2.21, O 2.21, O 2.26, O 2.39, Zr 2.67", "guest_moves_Å": 1.5, "film's_largest_move_Å": 0.4}, {"top_eV": 1.33, "top_is": "the highest point of a pull or a band, as no saddle converged", "neighbours_at_the_top_Å": "O 2.06, O 2.07, O 2.13, O 2.24, Zr 2.60", "next_site_eV": 0.31, "neighbours_there_Å": "O 2.06, O 2.10, O 2.10, O 2.14, O 2.50, Zr 2.80", "guest_moves_Å": 2.6, "film's_largest_move_Å": 0.8, "lesser_sites_passed": 2}, {"top_eV": 1.52, "neighbours_at_the_top_Å": "O 1.98, O 2.21, O 2.24, Zr 2.61, O 2.62, O 2.64, O 2.72", "next_site_eV": 0.37, "neighbours_there_Å": "O 1.99, O 2.06, O 2.08", "guest_moves_Å": 3.2, "film's_largest_move_Å": 0.6, "lesser_sites_passed": 5}, {"top_eV": 0.84, "neighbours_at_the_top_Å": "O 2.04, O 2.26, O 2.51", "next_site_eV": 0.26, "neighbours_there_Å": "O 2.14, O 2.21, O 2.25, O 2.30", "guest_moves_Å": 4.2, "film's_largest_move_Å": 0.7, "lesser_sites_passed": 3}, {"top_eV": 0.39, "neighbours_at_the_top_Å": "O 2.31, O 2.32, O 2.33, O 2.66, Zr 2.79", "next_site_eV": 0.28, "neighbours_there_Å": "O 2.13, O 2.16, O 2.19, O 2.21", "guest_moves_Å": 2.2, "film's_largest_move_Å": 0.3}, {"top_eV": 0.94, "neighbours_at_the_top_Å": "O 2.08, O 2.10, O 2.19", "next_site_eV": 0.24, "neighbours_there_Å": "O 2.06, O 2.07, O 2.12, O 2.13, O 2.61, Zr 2.73", "guest_moves_Å": 1.9, "film's_largest_move_Å": 0.3, "lesser_sites_passed": 1}], "film's_bonds_changed_at_the_end": "none", "lasting_change_in_the_film_eV": 0.0}}}, "doubts": ["Some of these results are doubtful; see the notes after them."], "notes_on_the_results": {"doubts": ["In cell 1 the single points put the barrier far from the search's own, so an electronic state probably differs."]}, "run_times": ["further relaxations at one charge, in r²SCAN at the searches' cutoff, in our DFT code, 2 runs (109 atoms): 206 to 222 s each on one H100.", "a stretch of the search for hops, in r²SCAN at the searches' cutoff, in our DFT code, 3 runs (109 atoms): 1,376 to 2,460 s each on one H100.", "searches for saddles and their ends with a learned potential, and not DFT, 2 runs (109 atoms): 423 to 501 s each on one shared H100.", "saddles from proposed paths, in r²SCAN at the searches' cutoff, in our DFT code (109 atoms): 271 s on one H100.", "bands that could complete a lower chain, in r²SCAN at the searches' cutoff, in our DFT code, 2 runs (109 atoms): 73 to 110 s each on one H100.", "single points in r²SCAN, with the search for lower states, in our DFT code, 8 runs (108 to 109 atoms): 73 to 2,791 s each on 8 vCPUs (AMD EPYC 9755, Intel Xeon).", "single points in r²SCAN, then r²SCAN+rVV10, then PBEsol, with the search for lower states, in our DFT code, 6 runs (109 atoms): 245 to 1,129 s each on 8 vCPUs (Intel Xeon).", "single points in HSE06, then DD-PBE0, with the search for lower states, in our DFT code, 6 runs (109 atoms): 36 to 60 s each on one H100.", "relaxations of the film with the guest taken out, in r²SCAN at the searches' cutoff, in our DFT code, 2 runs (108 atoms): 172 to 243 s each on 4 vCPUs (AMD EPYC 9755)."]}